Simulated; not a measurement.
{"formula": "TlBaVF6", "space_group": "P3m1", "property": "electric field gradients and quadrupole couplings", "method": {"name": "r²SCAN+U (U = 1 eV on V)", "program": "dft", "known_error": "In our tests on 74 crystals, none a known magnet or with a U, 83 quadrupole couplings lay typically 10% from the measured ones, but small ones can be far off, and in four salts with nearly degenerate d orbitals Fe's Mössbauer splittings were mostly 1.6 to 3 times too large."}, "notes": ["The gradients are for atoms at rest. Vzz is the tensor's principal value of largest size. A coupling is the size of eQVzz/h, for the isotope's tabulated quadrupole moment Q (Stone, IAEA, INDC(NDS)-0833, 2021). A site's number counts its element's sites in the structure's order.", "Spin–orbit coupling is left out, which can move the gradients at and beside Tl. In our tests it moved some heavy elements' by next to nothing, and Bi's in Bi₂Se₃ by over half.", "We haven't compared a gradient at Tl with measurement, so the known error doesn't cover it.", "The gradients are those of the magnetic state, whose order, uneven filling of the orbitals or slight distortion can give a site a gradient or an asymmetry that the structure's symmetry forbids. Where it makes a site's atoms differ, the largest is given. An NQR line leaves out the hyperfine field of that order, which would split it.", "The remaining notes are on the crystal's structure and ground state.", "In our tests on five chlorides and bromides, the gap in r²SCAN with a U was up to 1.5 eV too narrow. We have tested no fluoride, whose gap may be several eV too narrow.", "r²SCAN+U can choose the wrong magnetic order, or give one to a crystal that really has none."], "caution": "The crystal's structure or ground state is in some doubt; see the notes after the results.", "structure": {"cell": {"a": 5.815, "c": 4.604}, "sites": [["Tl", "1a", 0, 0, 0], ["Ba", "1b", "1/3", "2/3", 0.4405], ["V", "1c", "2/3", "1/3", 0.7432], ["F", "3d", 0.4988, 0.5012, 0.9566], ["F", "3d", 0.8249, 0.1751, 0.5027]], "relaxed_in": "r²SCAN+U (U = 1 eV on V)", "starting_structure": "a calculated one from the Alexandria database"}, "values": {"sites": {"Tl": {"Vzz_1e21_V_per_m2": 0.096, "asymmetry": 0.0}, "Ba": {"Vzz_1e21_V_per_m2": -3.37, "asymmetry": 0.0, "isotope": "137Ba", "quadrupole_coupling_size_MHz": 19.2, "highest_NQR_line_MHz": 9.62}, "V": {"Vzz_1e21_V_per_m2": 9.23, "asymmetry": 0.0, "Vzz_axis": "along c", "isotope": "51V", "quadrupole_coupling_size_MHz": 11.6, "highest_NQR_line_MHz": 2.49}, "F1": {"Vzz_1e21_V_per_m2": 5.5, "asymmetry": 0.22}, "F2": {"Vzz_1e21_V_per_m2": 5.15, "asymmetry": 0.23}}}, "ground_state": {"method": "r²SCAN+U", "program": "dft", "energy_above_hull_meV_per_atom": 0, "magnetic_order": "ferromagnetic", "kind_of_order_is_decided_in_this_method": false}, "notes_on_the_results": {"notes": ["By Löwdin's projections, V's d orbitals hold 3.10 electrons, and dxy + dx²−y² − (dxz + dyz)/2 − dz² is +0.51, with z along the axis of Vzz. These counts move charge from anions to cations, so they compare only between sites with like neighbours, and to about 0.03 electron. A positive imbalance makes Vzz more positive, but uneven p orbitals, which aren't counted, often outweigh it.", "The remaining notes are on the crystal's structure and ground state.", "The magnetic order is undecided, since the lowest states are too close to rank with confidence.", "The electrons with a U may settle in several states, and this is the lowest that a search found in this cell."]}, "run_times": {"this_property": ["r²SCAN+U single point with electric field gradients (9 atoms, 384 k-points, spin-polarised): 48 s on 4 vCPUs (Intel Xeon).", "r²SCAN+U single point (9 atoms, 384 k-points, spin-polarised): 60 s on 4 vCPUs (Intel Xeon).", "Together these used 7.2 vCPU-minutes."]}}